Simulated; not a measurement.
{"formula": "Ag3OF2", "space_group": "Pnma", "property": "orbital make-up of the electronic states", "method": {"name": "r²SCAN, with Löwdin's projections of the states", "program": "our DFT code", "known_error": "In our tests on 61 crystals, our DFT code and VASP agreed within 0.05 eV on a centre and 1 point on a share nine times in ten, but another choice of orbitals often changes a share by 10 to 60% of itself, and typically moves a centre by 0.1 eV, or by 0.3 for an early metal's d and 0.7 for a metal's p."}, "notes": ["Our DFT code projects the states on free atoms' orbitals, made orthogonal by Löwdin's method, and our own script averages over energy, so counts and shares are approximate.", "A shell's centre is the mean energy of the middle 80% of its filled states, over all its element's atoms, and its marks are the means around their 10% and 90% points. Its count includes its share of the bonds, so a formally empty shell has one too.", "What a shell has below the lowest energy that is counted, as in the 2s bands of N, O and F, is left out, so its count can be short.", "Energies are from the Fermi level, and states are counted down to −12 eV. A shell may have gaps between its marks, so its centre is a mean and needn't be a level. Weight in a distant band can pull a mark far out, and the centre too.", "Densities of states are of both spins, and are converged to about 5%, except beside narrow peaks and in dips. Those at the Fermi level are averaged over about 0.1 eV, so beside a steep edge they take in its tail.", "The rest of the states lies in shells that aren't named, such as most elements' outer s, or in no orbital, as between the atoms. Most metals' empty p shells aren't projected on, so their neighbours' counts and shares take in part of that weight.", "The remaining notes are on the crystal's structure and ground state.", "Without a U, r²SCAN can turn an insulating oxide or halide with moments into a metal.", "r²SCAN can give a metal moments that are too large, or that the real one lacks, and can choose the wrong order."], "structure": {"cell": {"a": 6.591, "b": 4.71, "c": 10.594}, "sites": [["Ag", "4c", 0.1078, 0.25, 0.0901], ["Ag", "4c", 0.136, 0.25, 0.7519], ["Ag", "4c", 0.1822, 0.25, 0.4453], ["O", "4c", 0.3866, 0.25, 0.6144], ["F", "4c", 0.3792, 0.25, 0.9194], ["F", "4c", 0.4325, 0.25, 0.2053]], "relaxed_in": "r²SCAN", "starting_structure": "a calculated one from the Alexandria database"}, "values": {"filled_shells": {"Ag 4d": {"electrons_per_atom": 9.7, "centre_eV": -2.56, "lower_mark_eV": -4.9, "upper_mark_eV": -1.2}, "O 2p": {"electrons_per_atom": 5.0, "centre_eV": -3.48, "lower_mark_eV": -5.6, "upper_mark_eV": -0.5}, "F 2p": {"electrons_per_atom": 5.7, "centre_eV": -4.4, "lower_mark_eV": -5.6, "upper_mark_eV": -1.6}}, "states_at_the_fermi_level_per_eV_per_atom": 0.34, "mean_states_per_eV_per_atom_in_ranges_from_the_fermi_level": {"−1.5 to 0 eV": 0.75, "−0.3 to 0 eV": 0.48, "0 to 0.3 eV": 0.51, "0 to 1.5 eV": 0.13}, "shares_at_the_fermi_level_percent": {"Ag 4d": 50, "O 2p": 33, "F 2p": 10, "the rest": 7}, "states_at_the_fermi_level_per_eV_per_atom_of_its_element": {"Ag 4d": 0.34, "O 2p": 0.68, "F 2p": 0.1}}, "ground_state": {"method": "r²SCAN", "program": "our DFT code", "energy_above_hull_meV_per_atom": 48, "magnetic_order": "antiferromagnetic"}, "notes_on_the_results": {"notes": ["Within 1.5 eV of the Fermi level the density of states, per eV and atom and averaged over about 0.1 eV, is highest (1.21) at −1.30 eV. Within 1.5 eV of the Fermi level it is lowest (0.018) at +0.55 eV."]}, "run_times": {"this_property": ["Our DFT code, r²SCAN single point with density of states (48 atoms, 100 k-points, 567-point k-mesh for the density of states, spin-polarised): 19 min on 16 vCPUs (Intel Xeon)."]}}